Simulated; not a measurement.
{"formula": "SrCa(SO4)2", "space_group": "P-3m1", "property": "spin–orbit splittings at the band edges", "method": {"name": "r²SCAN with spin–orbit coupling", "program": "dft", "known_error": "In our tests on 11 semiconductors with no atom heavier than tellurium, r²SCAN's split-off energies were typically 5% under the measured ones (in Carrier and Wei, arXiv:cond-mat/0403409), while its gaps are usually too narrow, and its spin splittings have had only one test against measurement (Sakano et al., arXiv:1205.3005)."}, "notes": ["The bands, and so the gap, were made self-consistent with spin–orbit coupling, with no atom moved.", "The crystal has an inversion, which with time reversal keeps every level twofold, so no band's spins are split.", "The remaining notes are on the crystal's structure and ground state.", "The gap in r²SCAN is typically 20 to 30% too narrow, by our tests."], "values": {"r²SCAN_gap_without_the_coupling_eV": 5.95, "r²SCAN_gap_with_the_coupling_eV": 5.95, "valence_top_at": "Γ", "conduction_bottom_at": "Γ", "valence_spin_splitting_meV": 0, "valence_spin_splitting_coefficient_α_eV_Å": 0, "conduction_spin_splitting_meV": 0, "conduction_spin_splitting_coefficient_α_eV_Å": 0}, "structure": {"cell": {"a": 5.276, "c": 7.378}, "sites": [["Sr", "1a", 0, 0, 0], ["Ca", "1b", 0, 0, 0.5], ["S", "2d", "1/3", "2/3", 0.2139], ["O", "2d", "1/3", "2/3", 0.0147], ["O", "6i", 0.1807, 0.8193, 0.2812]], "relaxed_in": "r²SCAN", "starting_structure": "a calculated one from the Alexandria database"}, "ground_state": {"method": "r²SCAN", "program": "dft", "energy_above_hull_meV_per_atom": 48, "magnetic_order": "none"}, "notes_on_the_results": {"notes": ["Without the coupling, neither edge is a threefold level that lies clear of the other bands, so no split-off energy is given."]}, "run_times": {"this_property": ["r²SCAN+SOC single point with band energies (12 atoms, 75 k-points, with a search for the band edges over many further k-points): 6 s on 16 vCPUs (AMD EPYC)."]}}